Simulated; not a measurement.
{"material": "amorphous Si₆₈B₃₂ oxide", "family": "silicate glasses and oxynitrides", "design": {"base": "Si", "second": "B", "second_percent": 32, "third": null, "third_percent": 0, "fourth": null, "fourth_percent": 0, "nitrogen": 0}, "nominal_atomic_percent": {"B": 11.27, "O": 64.79, "Si": 23.94}, "method": "One cell of this glass, which learned potentials quenched from the melt and DFT then relaxed. One cell's values scatter about the glass's. Springs kept the hot anions from pairing. So fast a quench leaves more disorder than a real glass has, and the composition may really crystallise or unmix. VASP then calculated the cells in r²SCAN+rVV10 at one k-point, without spin. A learned potential proposes how the ions follow a strain or a field, and directions in which it slides are pinned. That can leave one cell's modulus a fifth too high. The moduli are Voigt's averages, an upper bound. Neighbours are counted within 1.32 times the cation's usual distance to its three nearest anions, and their means are over the cations. The mean bond length averages each kind of bond's median. The formation energy is from the elements' crystals and molecules, with no correction. The electrons' responses are plain r²SCAN's. The spectrum is of independent electrons on a finer mesh, with the empty bands raised by HSE06's shift. Tauc's line is fitted where α is 30,000 to 200,000 per cm, and no gap is given where it ends well below the cells' lowest transitions. The index is at 633 nm, from ε∞ in a finite field, with that spectrum's dispersion.", "check_against_measurements": {"summary": "Against measurements on dense films and bulk glasses of oxides and oxynitrides, this method's mean error, and its root-mean-square error in a change, were: density 1% low and 5% (45 cases); Young's modulus 18% low and 21% (29 cases); index 1% high and 3% (34 cases); dielectric constant κ 3% low and 37% (76 cases); Tauc gap 13% low and 23% (31 cases, and 1 with no value). Over amorphous materials of all sorts, they were 1% high and 2% for 50 bond lengths, and 1% high and 13% for 53 coordination numbers. No formation energy or thermal conductivity was compared.", "properties": {"density": {"bar": "met", "least_change_taken_as_resolved": "12%"}, "Young's modulus": {"bar": "missed, with an error in a change of 21% (23% among films), against a bar of 11% and 64% for predicting no change", "least_change_taken_as_resolved": "26%"}, "refractive index": {"bar": "missed, with an error in a change of 4.1% among films, against a bar of 3.5% and 19% for predicting no change", "least_change_taken_as_resolved": "7%"}, "dielectric constant κ": {"bar": "missed, with an error in a change of 37% (45% among films), against a bar of 15% and 90% for predicting no change", "least_change_taken_as_resolved": "57%"}, "Tauc gap": {"bar": "missed, with an error in a change of 23%, against a bar of 9% and 39% for predicting no change", "least_change_taken_as_resolved": "26%"}, "mean bond length": {"bar": "missed, with an error in a change of 2.7% among films, against a bar of 2% and 22% for predicting no change", "least_change_taken_as_resolved": "4%"}, "mean coordination number": {"bar": "missed, with an error in a change of 13% (15% among films), against a bar of 10% and 69% for predicting no change", "least_change_taken_as_resolved": "17%"}}}, "atoms_in_the_cell": {"B": 12, "O": 66, "Si": 24}, "density_g_per_cm3": 2.209, "youngs_modulus_gpa": 53.452, "mean_coordination": 3.639, "mean_bond_length_angstrom": 1.553, "formation_energy_ev_per_atom": -2.844, "bulk_modulus_gpa": 35.213, "shear_modulus_gpa": 21.432, "failures": [], "structure_from_the_learned_potential": {"cubic_cell_side_angstrom": 11.176, "positions_angstrom": {"B": [[7.329, 9.98, 7.387], [0.898, 2.877, 10.53], [2.591, 6.606, 10.839], [2.503, 5.387, 3.459], [0.015, 5.265, 8.763], [7.1, 2.035, 8.55], [9.126, 5.268, 7.657], [9.177, 5.112, 10.016], [10.336, 8.636, 7.609], [5.522, 6.734, 7.645], [8.239, 2.213, 1.72], [10.534, 3.243, 1.162]], "O": [[6.833, 5.13, 1.982], [4.996, 7.955, 7.902], [5.91, 4.52, 10.811], [5.957, 6.461, 6.396], [8.062, 1.128, 2.527], [0.598, 0.56, 5.833], [3.58, 2.467, 5.001], [3.793, 10.965, 5.173], [8.466, 11.134, 4.912], [8.457, 5.133, 8.857], [3.76, 5.981, 10.565], [1.916, 0.332, 3.486], [7.233, 2.731, 0.977], [8.422, 7.212, 2.219], [6.409, 3.982, 5.613], [9.561, 10.907, 10.508], [6.135, 7.115, 10.936], [1.092, 2.699, 4.363], [8.384, 2.457, 4.779], [7.473, 2.196, 7.248], [6.551, 9.65, 3.913], [10.471, 1.014, 3.617], [10.49, 5.115, 7.608], [3.543, 1.12, 9.737], [6.241, 9.384, 1.27], [10.547, 5.301, 9.98], [1.669, 6.022, 0.482], [7.407, 6.078, 4.317], [11.031, 7.654, 3.04], [10.894, 2.585, 11.172], [4.19, 1.37, 7.253], [9.738, 7.671, 8.063], [6.022, 10.366, 7.56], [5.863, 2.305, 9.04], [1.397, 5.208, 8.712], [11.039, 9.617, 7.131], [2.643, 4.499, 2.42], [8.447, 5.381, 6.508], [5.583, 5.802, 8.627], [1.017, 2.716, 9.182], [1.561, 0.156, 8.222], [8.042, 1.55, 9.419], [1.973, 9.058, 4.161], [1.958, 3.413, 0.052], [9.047, 8.728, 4.215], [7.642, 9.172, 6.335], [9.426, 2.886, 1.84], [2.333, 7.867, 10.388], [1.803, 3.419, 6.758], [10.235, 0.771, 8.083], [1.674, 8.801, 1.585], [2.291, 6.701, 3.197], [3.542, 3.529, 8.682], [11.007, 8.762, 10.809], [3.6, 9.919, 8.64], [8.29, 10.321, 8.277], [8.245, 8.666, 10.812], [4.145, 9.741, 2.902], [9.627, 9.48, 1.696], [5.861, 9.484, 9.93], [0.127, 4.24, 1.688], [5.746, 7.428, 2.814], [5.938, 1.412, 5.256], [8.57, 4.85, 0.023], [2.547, 4.921, 4.737], [1.926, 10.406, 10.67]], "Si": [[2.276, 3.394, 5.217], [5.324, 5.895, 10.221], [9.596, 9.454, 0.065], [2.651, 10.998, 9.35], [8.893, 1.157, 3.932], [9.045, 0.33, 9.092], [7.084, 6.477, 2.809], [1.408, 8.95, 11.173], [2.978, 10.322, 3.914], [4.313, 2.099, 8.689], [7.042, 5.467, 5.743], [7.88, 9.645, 4.816], [0.743, 1.122, 4.311], [1.43, 8.042, 3.0], [1.632, 4.553, 1.158], [4.377, 1.228, 5.662], [9.549, 8.249, 2.769], [5.621, 9.061, 2.733], [1.979, 3.736, 8.319], [7.152, 4.315, 0.628], [7.052, 2.506, 5.712], [0.268, 0.036, 7.309], [6.639, 8.651, 11.056], [5.099, 9.426, 8.516]]}}, "structure_relaxed_by_dft": {"cubic_cell_side_angstrom": 11.182, "positions_angstrom": {"B": [[7.333, 10.009, 7.396], [0.892, 2.869, 10.529], [2.586, 6.612, 10.836], [2.492, 5.392, 3.458], [0.023, 5.273, 8.77], [7.113, 2.049, 8.554], [9.136, 5.257, 7.653], [9.183, 5.101, 10.023], [10.357, 8.639, 7.631], [5.528, 6.75, 7.639], [8.232, 2.199, 1.721], [10.527, 3.237, 1.155]], "O": [[6.84, 5.129, 1.977], [5.016, 7.98, 7.885], [5.907, 4.522, 10.813], [5.965, 6.461, 6.391], [8.055, 1.11, 2.532], [0.603, 0.561, 5.836], [3.578, 2.472, 5.004], [3.787, 10.977, 5.181], [8.467, 11.131, 4.92], [8.468, 5.112, 8.855], [3.76, 5.996, 10.558], [1.912, 0.323, 3.485], [7.225, 2.724, 0.978], [8.424, 7.218, 2.219], [6.414, 3.982, 5.614], [9.563, 10.916, 10.523], [6.14, 7.114, 10.951], [1.083, 2.693, 4.363], [8.388, 2.449, 4.775], [7.48, 2.198, 7.248], [6.56, 9.641, 3.918], [10.471, 0.992, 3.616], [10.506, 5.128, 7.609], [3.541, 1.132, 9.743], [6.236, 9.384, 1.267], [10.554, 5.304, 9.988], [1.666, 6.019, 0.473], [7.417, 6.074, 4.313], [11.039, 7.66, 3.039], [10.888, 2.579, 11.165], [4.19, 1.374, 7.26], [9.772, 7.678, 8.109], [6.023, 10.4, 7.564], [5.871, 2.308, 9.04], [1.409, 5.213, 8.727], [11.035, 9.631, 7.141], [2.633, 4.5, 2.416], [8.455, 5.385, 6.507], [5.588, 5.826, 8.631], [1.022, 2.717, 9.177], [1.575, 0.151, 8.216], [8.066, 1.579, 9.426], [1.977, 9.06, 4.172], [1.951, 3.406, 0.051], [9.052, 8.722, 4.225], [7.643, 9.184, 6.351], [9.424, 2.865, 1.832], [2.32, 7.876, 10.391], [1.806, 3.419, 6.762], [10.254, 0.783, 8.098], [1.68, 8.812, 1.589], [2.293, 6.709, 3.195], [3.553, 3.54, 8.685], [11.009, 8.772, 10.824], [3.612, 9.926, 8.672], [8.294, 10.356, 8.285], [8.254, 8.668, 10.829], [4.148, 9.739, 2.911], [9.625, 9.494, 1.711], [5.885, 9.482, 9.923], [0.117, 4.24, 1.674], [5.75, 7.426, 2.812], [5.94, 1.411, 5.259], [8.568, 4.838, 0.021], [2.525, 4.921, 4.737], [1.917, 10.42, 10.675]], "Si": [[2.267, 3.393, 5.218], [5.324, 5.901, 10.226], [9.599, 9.464, 0.077], [2.654, 11.01, 9.36], [8.893, 1.144, 3.934], [9.059, 0.348, 9.107], [7.089, 6.474, 2.807], [1.405, 8.963, 0.001], [2.981, 10.326, 3.92], [4.32, 2.107, 8.695], [7.05, 5.466, 5.739], [7.884, 9.639, 4.828], [0.738, 1.115, 4.308], [1.433, 8.048, 3.004], [1.626, 4.552, 1.153], [4.379, 1.233, 5.668], [9.554, 8.25, 2.774], [5.625, 9.061, 2.735], [1.987, 3.742, 8.322], [7.148, 4.307, 0.625], [7.057, 2.504, 5.713], [0.273, 0.042, 7.314], [6.648, 8.65, 11.062], [5.11, 9.442, 8.514]]}}, "run_times": ["melt and quench on the learned potential PET-MAD-S 1.6, 6 runs (97 to 102 atoms): 2,838 to 7,536 s each on 4 vCPUs (AMD EPYC, Intel Xeon).", "r²SCAN+rVV10 relaxation in VASP, 6 runs (97 to 102 atoms): 224 to 1,117 s each on 16 vCPUs (AMD EPYC, Intel Xeon).", "r²SCAN response to a field in VASP, 4 runs (97 to 102 atoms): 716 to 1,279 s each on 16 vCPUs (AMD EPYC, Intel Xeon).", "r²SCAN+rVV10 force constants in VASP, 4 runs (97 to 102 atoms): 377 to 779 s each on 16 vCPUs (AMD EPYC, Intel Xeon).", "r²SCAN+rVV10 elastic constants in VASP, 6 runs (97 to 102 atoms): 709 to 1,104 s each on 16 vCPUs (AMD EPYC, Intel Xeon).", "HSE06 levels in VASP, 4 runs (97 to 102 atoms): 144 to 156 s each on 16 vCPUs (AMD EPYC, Intel Xeon).", "r²SCAN optical spectrum in VASP, 4 runs (97 to 102 atoms): 311 to 654 s each on 16 vCPUs (AMD EPYC, Intel Xeon).", "r²SCAN response to a field in VASP (again, by damped steps, as the Born charges had missed their sum rule) (102 atoms): 1,024 s on 16 vCPUs (Intel Xeon)."]}